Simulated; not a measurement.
{"formula": "CrRhAs2", "space_group": "Pmn2_1", "property": "orbital make-up of the electronic states", "method": {"name": "r²SCAN, with Löwdin's projections of the states", "program": "our DFT code", "known_error": "In our tests on 61 crystals, our DFT code and VASP agreed within 0.05 eV on a centre and 1 point on a share nine times in ten, but another choice of orbitals often changes a share by 10 to 60% of itself, and typically moves a centre by 0.1 eV, or by 0.3 for an early metal's d and 0.7 for a metal's p."}, "notes": ["Our DFT code projects the states on free atoms' orbitals, made orthogonal by Löwdin's method, and our own script averages over energy, so counts and shares are approximate.", "A shell's centre is the mean energy of the middle 80% of its filled states, over all its element's atoms, and its marks are the means around their 10% and 90% points. Its count includes its share of the bonds, so a formally empty shell has one too.", "Energies are from the Fermi level, and states are counted down to −12 eV, or −17 for Cr 3d, As 4s and As 4p. A shell may have gaps between its marks, so its centre is a mean and needn't be a level. Weight in a distant band can pull a mark far out, and the centre too.", "Densities of states are of both spins, and are converged to about 5%, except beside narrow peaks and in dips. Those at the Fermi level are averaged over about 0.1 eV, so beside a steep edge they take in its tail.", "The rest of the states lies in shells that aren't named, such as most elements' outer s, or in no orbital, as between the atoms. Most metals' empty p shells aren't projected on, so their neighbours' counts and shares take in part of that weight.", "The remaining notes are on the crystal's structure and ground state.", "r²SCAN puts the magnetic metals Cr, Fe and Co too low in energy beside many of their compounds, so one that has been made can seem unstable, most of all where that element is among its competing phases.", "r²SCAN can give a metal moments that are too large, or that the real one lacks, and can choose the wrong order."], "structure": {"cell": {"a": 3.664, "b": 5.596, "c": 6.152}, "sites": [["Cr", "2a", 0, 0.2417, 0], ["Rh", "2a", 0, 0.7462, 0.0967], ["As", "2a", 0, 0.0605, 0.3795], ["As", "2a", 0, 0.5458, 0.7143]], "relaxed_in": "r²SCAN", "starting_structure": "a calculated one from the Open Quantum Materials Database"}, "values": {"filled_shells": {"Cr 3d": {"electrons_per_atom": 5.0, "centre_eV": -2.45, "lower_mark_eV": -5.5, "upper_mark_eV": -1.0}, "Rh 4d": {"electrons_per_atom": 8.3, "centre_eV": -3.32, "lower_mark_eV": -5.6, "upper_mark_eV": -1.3}, "As 4s": {"electrons_per_atom": 1.6, "centre_eV": -11.96, "lower_mark_eV": -13.3, "upper_mark_eV": -7.5}, "As 4p": {"electrons_per_atom": 3.5, "centre_eV": -4.31, "lower_mark_eV": -6.6, "upper_mark_eV": -1.5}}, "states_at_the_fermi_level_per_eV_per_atom": 0.38, "mean_states_per_eV_per_atom_in_ranges_from_the_fermi_level": {"−1.5 to 0 eV": 0.55, "−0.3 to 0 eV": 0.33, "0 to 0.3 eV": 0.49, "0 to 1.5 eV": 0.6}, "shares_at_the_fermi_level_percent": {"Cr 3d": 34, "Rh 4d": 32, "As 4p": 24, "As 4s": 6, "the rest": 4}, "states_at_the_fermi_level_per_eV_per_atom_of_its_element": {"Cr 3d": 0.52, "Rh 4d": 0.48, "As 4s": 0.045, "As 4p": 0.18}}, "ground_state": {"method": "r²SCAN", "program": "our DFT code", "energy_above_hull_meV_per_atom": 28, "magnetic_order": "ferromagnetic"}, "notes_on_the_results": {"notes": ["Within 1.5 eV of the Fermi level the density of states, per eV and atom and averaged over about 0.1 eV, is highest (1.12) at the lower end of that range. Within 1.5 eV of the Fermi level it is lowest (0.24) at −0.55 eV."]}, "run_times": {"this_property": ["Our DFT code, r²SCAN single point with density of states (8 atoms, 420 k-points, 2,376-point k-mesh for the density of states, spin-polarised): 92 s on 16 vCPUs (AMD EPYC)."]}}